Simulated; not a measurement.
{"formula": "KPuSn2Br8", "space_group": "P2/m", "property": "refractive index and optical absorption", "method": {"name": "r²SCAN+rVV10 by independent particles, moved to HSE06's gap, without excitons, local fields, phonons or spin–orbit coupling", "program": "dft", "known_error": "We have no test on magnets, and in our tests on 54 other crystals with direct gaps over 1.2 eV, it missed the refractive index measured below the gap by 3% on average."}, "notes": ["Spin–orbit coupling, which is left out, splits a partly filled f shell, and may change the gap and this spectrum markedly.", "The onsets share the error of HSE06's gap. We have no test on such magnets, and in our tests on four magnetic dioxides of actinides HSE06 missed the measured gap by 0.3 eV on average.", "Coordinates of k are in the reciprocal axes of the conventional cell.", "The remaining notes are on the crystal's structure and ground state.", "A partly filled 5f shell has several states in r²SCAN, and a calculation can end in one that is up to 0.1 eV per atom above the lowest, with another gap and another ranking of the magnetic orders.", "r²SCAN puts the filled 5f levels of plutonium too high and the empty ones too low, so the real gap may be much wider than r²SCAN's, as it was by 1.5 to 2 eV in our tests of three dioxides.", "With spin–orbit coupling a gap in r²SCAN+rVV10 is usually too narrow, so it needn't be nearer the real one than the gap without.", "r²SCAN+rVV10 can choose the wrong magnetic order, or give one to a crystal that really has none."], "caution": "Some of these results are doubtful; see the notes after them.", "values": {"refractive_index_at_long_wavelengths": 1.95, "electronic_permittivity": 3.8, "refractive_index_at_589_nm": 2.01, "refractive_index_at_589_nm_by_polarisation": {"at 39° from c": 1.99, "along b": 2.01, "at 40° from a": 2.04}, "birefringence_at_long_wavelengths": 0.038, "birefringence_at_589_nm": 0.047, "abbe_number": 20, "onset_of_direct_absorption_at_1_per_μm_eV": 3.03, "onset_above_band_gap_eV": 0.3, "onset_of_direct_absorption_at_10_per_μm_eV": 4.54, "direct_absorption_at_589_nm_per_μm": 0, "efficiency_of_an_ideal_solar_cell_0.5_μm_thick_by_direct_absorption_percent": 2.8}, "structure": {"cell": {"a": 6.787, "b": 8.885, "c": 7.091, "beta": 91.15}, "sites": [["K", "1a", 0, 0, 0], ["Pu", "1b", 0, 0.5, 0], ["Sn", "2l", 0.5, 0.2467, 0.5], ["Br", "2m", 0.2623, 0, 0.6279], ["Br", "2n", 0.2327, 0.5, 0.6614], ["Br", "4o", 0.2601, 0.2722, 0.1462]], "relaxed_in": "r²SCAN+rVV10", "starting_structure": "a calculated one from the Alexandria database"}, "ground_state": {"method": "r²SCAN+rVV10", "program": "dft", "energy_above_hull_meV_per_atom": 69, "magnetic_order": "ferromagnetic", "kind_of_order_is_decided_in_this_method": false}, "notes_on_the_results": {"notes": ["Every transition is moved up by 1.75 eV, which makes the least direct gap 2.78 eV, as in HSE06. The band gap in HSE06 is 2.73 eV, and without phonons nothing is absorbed between the two.", "The transition across r²SCAN+rVV10's least direct gap, at the zone-boundary point k = (0.5, 0.5, −0.5), is forbidden or nearly so: its Kane energy 2|p|²/m is under 0.01 eV. The first transition at that point whose mean Kane energy is 1 eV or more lies 2.24 eV higher.", "Some polarisation reaches 1 per μm at 3.02 eV, and at 3.44 eV all of them do, a spread of 0.42 eV. The first polarisation lies at 41° from c and the last along b, 90° apart. In between, the strongest absorption falls back to 0.29 per μm, at 3.10 eV.", "Up to 10 eV, the mean ε₂, smoothed by 0.1 eV, has peaks of 4.7 at 6.1 eV and 5.2 at 7.7 eV.", "Sunlight (AM1.5G) offers 3.7 mA/cm² above the band gap of 2.73 eV, of which a film 500 nm thick on a mirror, with no reflection at its front, absorbs 1.3 by direct transitions. With only the radiative loss of a perfect absorber with that gap, a film's efficiency would be 2.8%. That is as uncertain as the absorption near the edge.", "The shift exceeds the gap that it corrects, so the strength of the absorption near the edge is uncertain. Where that absorption is strong, the index is uncertain too, even at long wavelengths. In a magnet one shift for all transitions is crude, and those within an ion's own shell, which colour many such crystals, are missing. With Pu, spin–orbit coupling could lower the edge by anything from almost nothing to about 1.2 eV, and no value from this spectrum is corrected for that. If p, d or f levels of Pu form a band edge, spin–orbit coupling mixes them, which can brighten a weak or forbidden transition, though not one that parity forbids, and can shrink the spread between polarisations. r²SCAN+rVV10 misplaces the f levels of Pu, so the transitions from or to them are unreliable.", "The remaining notes are on the crystal's structure and ground state.", "The ground state's moments on plutonium are the spins alone, without the orbital moments that spin–orbit coupling brings. The real moments on plutonium, and their order, may be quite different, or they may vanish.", "The magnetic order is undecided, since the lowest states are too close to rank with confidence."]}, "run_times": {"this_property": ["HSE06 single point with band energies (12 atoms, 3×3×3 k-mesh, bands at 7 k-points, spin-polarised): 7.5 min on 16 vCPUs (Intel Xeon).", "HSE06 single point with band energies (12 atoms, 3×3×3 k-mesh, bands at 7 k-points, spin-polarised): 9.4 min on 32 vCPUs (Intel Xeon).", "PBEsol+U single point, 2 runs (12 atoms, 8 k-points, spin-polarised): 40 to 64 s each on 4 vCPUs (Intel Xeon).", "PBEsol+U search for the lowest filling of the orbitals (12 atoms, 8 k-points, spin-polarised, light settings): 4.1 min on 4 vCPUs (Intel Xeon).", "r²SCAN+rVV10 single point with independent-particle optics, 2 runs (12 atoms, 120 k-points, spin-polarised): 3.6 min (1 k-point for the optics, 33 empty bands) and 8.3 min (85 empty bands, k·p interpolation between the k-points) on 16 vCPUs (Intel Xeon).", "Together these used 11 vCPU-hours."]}}